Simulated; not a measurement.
{"formula": "ScTeBr", "space_group": "Pmmn", "property": "effective masses", "method": {"name": "r²SCAN+rVV10 without spin–orbit coupling or phonons, as the bare bands' conductivity masses, averaged over each edge's carriers at 300 K", "program": "The DFT code and BoltzTraP2 26.3.1", "known_error": "In our tests against HSE06 with spin–orbit coupling, r²SCAN's mean masses were 8% off for the electrons of 12 semiconductors and 13% off for the holes of nine, which were mostly too light."}, "notes": ["The layers lie in the ab plane.", "A carrier's mass is the harmonic mean over directions.", "The distance to the next band is the least at one k-point, among the states within 0.1 eV of the edge.", "Spin–orbit coupling on its heavy atoms can change the masses markedly.", "Coordinates of k are in the reciprocal axes of the conventional cell."], "caution": "The crystal's structure or ground state is in some doubt; see the notes after the results.", "structure": {"origin_choice": 2, "cell": {"a": 3.949, "b": 5.808, "c": 7.923}, "sites": [["Sc", "2a", 0.25, 0.25, 0.1427], ["Te", "2b", 0.25, 0.75, 0.1273], ["Br", "2b", 0.25, 0.75, 0.631]], "relaxed_in": "r²SCAN+rVV10", "starting_structure": "a calculated one, made by putting other elements into a structure from the Materials Project or the Crystallography Open Database and relaxing it with the learned potential PET-OMat"}, "values": {"electron_mass_mₑ": 1.2, "electron_masses_by_direction_mₑ": {"along a": 1.0, "along b": 1.0, "along c": 2.2}, "electron_mass_within_layers_mₑ": 1.0, "electron_density_of_states_mass_mₑ": 2.3, "effective_density_of_conduction_states_at_300_K_per_cm3": 8.8e+19, "conduction_bottom_at": "zone-boundary point k = (0.5, 0, 0)", "distance_to_the_next_conduction_band_eV": 0.0, "hole_mass_mₑ": 0.4, "hole_masses_by_direction_mₑ": {"along a": 0.19, "along b": 0.44, "along c": 30}, "hole_mass_within_layers_mₑ": 0.27, "hole_density_of_states_mass_mₑ": 0.97, "effective_density_of_valence_states_at_300_K_per_cm3": 2.4e+19, "valence_top_at": "zone-boundary point k = (0, 0, 0.5)", "distance_to_the_next_valence_band_eV": 0.67}, "ground_state": {"method": "r²SCAN+rVV10", "program": "dft", "energy_above_hull_meV_per_atom": 23, "magnetic_order": "none"}, "notes_on_the_results": {"notes": ["Two bands meet at the conduction bottom, to within 5 meV.", "The remaining notes are on the crystal's structure and ground state.", "At its size, the gap in r²SCAN+rVV10 is typically 20 to 40% too narrow, by our tests, and can be under half the real one."]}, "run_times": {"this_property": ["r²SCAN+rVV10 single point with band energies, 2 runs (6 atoms, 120 k-points): 11 s (bands at 1 k-point) and 17 s (bands at 60 k-points) on 4 vCPUs (Intel Xeon).", "r²SCAN+rVV10 single point with band energies, 5 runs (6 atoms, 120 k-points): from 5 s (bands at 253 k-points) to 8 s (bands at 320 k-points) on 16 vCPUs, summing to 34 s.", "BoltzTraP2, band interpolation and Boltzmann transport (6 atoms, 3 bands, 774 irreducible k-points): 22 s on 4 vCPUs (AMD EPYC).", "Together these used 12 vCPU-minutes."]}}